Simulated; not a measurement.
{"formula": "Ag3CuS2", "space_group": "R-3m", "property": "orbital make-up of the electronic states", "method": {"name": "r²SCAN+rVV10, with Löwdin's projections of the states", "program": "our DFT code", "known_error": "In our tests on 61 crystals, our DFT code and VASP agreed within 0.05 eV on a centre and 1 point on a share nine times in ten, but another choice of orbitals often changes a share by 10 to 60% of itself, and typically moves a centre by 0.1 eV, or by 0.3 for an early metal's d and 0.7 for a metal's p."}, "notes": ["Our DFT code projects the states on free atoms' orbitals, made orthogonal by Löwdin's method, and our own script averages over energy, so counts and shares are approximate.", "A shell's centre is the mean energy of the middle 80% of its filled states, over all its element's atoms, and its marks are the means around their 10% and 90% points. Its count includes its share of the bonds, so a formally empty shell has one too.", "Energies are from the valence-band top, and states are counted down to −12 eV, or −17 for S 3p. A shell may have gaps between its marks, so its centre is a mean and needn't be a level. Weight in a distant band can pull a mark far out, and the centre too.", "The shares of the highest filled and the lowest empty state are means over any states that are degenerate with them. Those within 0.3 eV can differ, since a flatter band nearby can outweigh that state.", "The remaining notes are on the crystal's structure and ground state.", "r²SCAN+rVV10 puts Cu's and Ag's filled d levels too high, so such a compound's gap is typically 0.6 to 1.1 eV too narrow, and can close."], "caution": "Some of these results are doubtful; see the notes after them.", "values": {"filled_shells": {"Ag 4d": {"electrons_per_atom": 9.8, "centre_eV": -3.4, "lower_mark_eV": -4.9, "upper_mark_eV": -2.2}, "Cu 3d": {"electrons_per_atom": 9.7, "centre_eV": -1.4, "lower_mark_eV": -3.0, "upper_mark_eV": -0.6}, "S 3p": {"electrons_per_atom": 4.9, "centre_eV": -3.35, "lower_mark_eV": -5.8, "upper_mark_eV": -0.7}}, "shares_within_0.3_eV_of_the_valence_band_top_percent": {"S 3p": 32, "Cu 3d": 25, "Ag 4d": 24, "the rest": 19}, "shares_within_0.3_eV_of_the_conduction_band_bottom_percent": {"Ag 4d": 13, "Cu 3d": 9, "S 3p": 5, "the rest": 73}, "shares_of_the_highest_filled_state_percent": {"S 3p": 30, "Ag 4d": 28, "Cu 3d": 21, "the rest": 22}, "shares_of_the_lowest_empty_state_percent": {"Ag 4d": 14, "Cu 3d": 11, "the rest": 75}}, "structure": {"cell": {"a": 7.839, "c": 8.024}, "sites": [["Ag", "9d", 0.5, 0, 0.5], ["Cu", "3b", 0, 0, 0.5], ["S", "6c", 0, 0, 0.2387]], "relaxed_in": "r²SCAN+rVV10", "starting_structure": "a calculated one from the Alexandria database"}, "ground_state": {"method": "r²SCAN+rVV10", "program": "our DFT code", "energy_above_hull_meV_per_atom": 114, "magnetic_order": "none"}, "notes_on_the_results": {"notes": ["The rest of the states lies in shells that aren't named, such as most elements' outer s, or in no orbital, as between the atoms. At the conduction-band bottom it is so large that the named shells are a poor description. Most metals' empty p shells aren't projected on, so their neighbours' counts and shares take in part of that weight.", "The remaining notes are on the crystal's structure and ground state.", "Another structure of this formula, one from the Materials Project in space group I4_1/a, lies 95 meV per atom below the crystal."]}, "run_times": {"this_property": ["Our DFT code, r²SCAN+rVV10 single point with density of states (6 atoms, 5×5×5 k-mesh, 11×11×11 k-mesh for the density of states): 6 s on 16 vCPUs (AMD EPYC)."]}}